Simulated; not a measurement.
{"formula": "GdCrOS2", "space_group": "C2/m", "property": "magnetic ordering temperature, exchange couplings and magnons", "method": {"name": "r²SCAN fit to collinear orders' energies, with a classical Monte Carlo", "program": "The DFT code and UppASD 6.0.2", "known_error": "On insulators in our tests, it came within a quarter of the measured ordering temperature for 8 of 17, and was mostly too high."}, "notes": ["These values belong to the calculated collinear order, which may well not be the real one, and another order would have others.", "The couplings are from the energies of collinear orders, with the relaxed crystal held. 44 runs were made, in cells of up to 30 atoms. The k-meshes have 140 to 384 points.", "The magnons are from linear spin-wave theory without anisotropy.", "The Curie–Weiss temperature is much rougher than an ordering temperature, and can have the wrong sign where couplings compete.", "A coupling's neighbours are the number of such pairs that an atom of its first site has, on average.", "For Cr, Mn, Fe and Ni, r²SCAN's couplings are about 1.2 to 2.2 times too strong (judging by Alaei et al., arXiv:2504.15764). Classical spins order too low, which partly hides that in the temperature.", "An element's sites are numbered as they come in the structure.", "The remaining notes are on the crystal's structure and ground state.", "r²SCAN can choose the wrong magnetic order, or give one to a crystal that really has none."], "caution": "Some of these results are doubtful; see the notes after them.", "structure": {"cell": {"a": 11.404, "b": 3.627, "c": 7.818, "beta": 90.58}, "sites": [["Gd", "4i", 0.2353, 0, 0.2955], ["Cr", "2a", 0, 0, 0], ["Cr", "2d", 0, 0.5, 0.5], ["O", "4i", 0.333, 0, 0.5619], ["S", "4i", 0.0473, 0, 0.6993], ["S", "4i", 0.3616, 0, 0.9687]], "relaxed_in": "r²SCAN", "starting_structure": "a calculated one, made by putting other elements into a structure from the Materials Project or the Crystallography Open Database and relaxing it with the learned potential PET-OMat"}, "values": {"neel_temperature_K": 89, "mean_field_temperature_K": 155, "curie_weiss_temperature_K": 12, "model_keeps_the_order": true, "magnon_bandwidth_meV": 58, "fastest_magnon_speed_km_per_s": 1.8, "slowest_magnon_speed_km_per_s": 0.41, "mean_spins_with_what_they_induce_μB": {"Gd": 7.0, "Cr1": 3.0, "Cr2": 3.0}, "chief_couplings": [{"pair": "Gd–Cr2", "distance_Å": 3.4, "neighbours": 1, "spins": "parallel", "J_meV": -1.9}, {"pair": "Gd–Cr2", "distance_Å": 3.62, "neighbours": 2, "spins": "opposed", "J_meV": -1.0}, {"pair": "Gd–Cr2", "distance_Å": 4.97, "neighbours": 2, "spins": "parallel", "J_meV": 0.04}, {"pair": "Gd–Cr2", "distance_Å": 6.99, "neighbours": 2, "spins": "opposed", "J_meV": -0.12}, {"pair": "Gd–Cr1", "distance_Å": 3.52, "neighbours": 1, "spins": "opposed", "J_meV": -2.7}, {"pair": "Gd–Cr1", "distance_Å": 4.23, "neighbours": 2, "spins": "parallel", "J_meV": 2.6}, {"pair": "Gd–Cr1", "distance_Å": 5.06, "neighbours": 2, "spins": "opposed", "J_meV": 0.05}, {"pair": "Gd–Cr1", "distance_Å": 7.14, "neighbours": 2, "spins": "opposed", "J_meV": -0.07}, {"pair": "Gd–Gd", "distance_Å": 3.63, "neighbours": 2, "spins": "parallel", "J_meV": -0.7}, {"pair": "Gd–Gd", "distance_Å": 3.69, "neighbours": 2, "spins": "opposed", "J_meV": -1.1}, {"pair": "Gd–Gd", "distance_Å": 4.98, "neighbours": 2, "spins": "opposed", "J_meV": 0.39}, {"pair": "Gd–Gd", "distance_Å": 6.32, "neighbours": 2, "spins": "opposed", "J_meV": 0.44}, {"pair": "Gd–Gd", "distance_Å": 6.8, "neighbours": 1, "spins": "parallel", "J_meV": -0.9}, {"pair": "Gd–Gd", "distance_Å": 7.05, "neighbours": 1, "spins": "parallel", "J_meV": -0.13}, {"pair": "Gd–Gd", "distance_Å": 7.15, "neighbours": 2, "spins": "opposed", "J_meV": -0.11}, {"pair": "Gd–Gd", "distance_Å": 7.25, "neighbours": 2, "spins": "parallel", "J_meV": 0.5}, {"pair": "Gd–Gd", "distance_Å": 7.25, "neighbours": 2, "spins": "parallel", "J_meV": 0.15}, {"pair": "Cr1–Cr1", "distance_Å": 3.63, "neighbours": 2, "spins": "parallel", "J_meV": 13.2}, {"pair": "Cr1–Cr1", "distance_Å": 5.98, "neighbours": 4, "spins": "opposed", "J_meV": -0.36}, {"pair": "Cr1–Cr1", "distance_Å": 7.25, "neighbours": 2, "spins": "parallel", "J_meV": -1.0}, {"pair": "Cr2–Cr2", "distance_Å": 3.63, "neighbours": 2, "spins": "parallel", "J_meV": 7.7}, {"pair": "Cr2–Cr2", "distance_Å": 5.98, "neighbours": 4, "spins": "opposed", "J_meV": 0.45}, {"pair": "Cr2–Cr2", "distance_Å": 7.25, "neighbours": 2, "spins": "parallel", "J_meV": -1.1}, {"pair": "Cr1–Cr2", "distance_Å": 4.31, "neighbours": 4, "spins": "parallel", "J_meV": 4.2}, {"pair": "Cr1–Cr2", "distance_Å": 6.7, "neighbours": 4, "spins": "parallel", "J_meV": 0.34}, {"pair": "Cr1–Cr2", "distance_Å": 6.95, "neighbours": 2, "spins": "opposed", "J_meV": 0.15}]}, "ground_state": {"method": "r²SCAN", "program": "dft", "energy_above_hull_meV_per_atom": 1, "magnetic_order": "antiferromagnetic", "kind_of_order_is_decided_in_this_method": null}, "notes_on_the_results": {"notes": ["They are fitted to E = −Σ J e·e over pairs of unit vectors, so a positive J favours parallel spins. There are 34 couplings, out to 7.3 Å, which take in those of longer bonds. Of the couplings, 8 are too small to tell from none, and taken as none. The fit misses the energies by 0.04 meV per spin, where those energies span 21 meV per spin.", "All of one atom's couplings add up to: Gd +7.84, Cr1 +59.4, Cr2 +29.8 meV. In such a sum each counts as positive where it favours this order. In the model, parallel spins lie 5.0 meV per spin above this order, with the structure held.", "In the model this order is stable against every small turn, so no spiral, canting or other order lies lower.", "Near its ordering temperature its more weakly coupled spins have lost most of their order, which loosens the ties among the rest. So that temperature is from a second Monte Carlo, on a larger sample that is shaped for the stiffness left there. It is only an estimate, and may be the temperature at which the order spreads across one of that sample's layers.", "With the same couplings, quantum spins that all had one S would have mean-field and Curie–Weiss temperatures (S + 1)/S times as large as these classical ones. But the model's moments differ in size, and if the real spins do too, no such factor holds.", "The remaining notes are on the crystal's structure and ground state.", "Whether the kind of order is decided isn't given, since it didn't pass our checks.", "Without a U, the gap in r²SCAN of a compound with moments on an open d shell can be several times too narrow."]}, "run_times": {"this_property": ["r²SCAN single point, 32 runs (spin-polarised): from 38 s (10 atoms, 384 k-points) to 18 min (20 atoms, 180 k-points) on 4 vCPUs (Intel Xeon), summing to 2.3 h.", "r²SCAN single point, 12 runs (30 atoms, spin-polarised): from 1.7 min (140 k-points) to 11 min (144 k-points) on 16 vCPUs (Intel Xeon), summing to 49 min.", "UppASD, classical Heisenberg Monte Carlo temperature scan with the model's ground state and spin waves (8 spins and 124 couplings per cell, supercells of some thousands of spins): 38 s on 16 vCPUs (AMD EPYC).", "UppASD, classical Heisenberg Monte Carlo temperature scan on a larger sample (a supercell of some tens of thousands of spins): 4.3 min on 16 vCPUs (AMD EPYC).", "Together these used 24 vCPU-hours."]}}